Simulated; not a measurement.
{"molecule": "NCl2", "what": "The cross section and rate for the ionisation of nitrogen dichloride by electrons, with its polarisability, in the gas", "formula": "Cl2N", "about": "Each species is calculated as one molecule in vacuum, in its lowest form found. Molecules are chosen to fill series, and some have never been made.", "series": ["The ions of MCl2, in the gas", "The ions of NClX, in the gas", "The ions of NX2, in the gas", "The ions of NH₂₋ₙClₙ, in the gas", "The ions of NF₂₋ₙClₙ, in the gas", "The ions of NClₙ, in the gas", "The ions of NCl₂₋ₙBrₙ, in the gas"], "method": {"structure": "The lowest form found of the neutral, a doublet, from starts that the learned potential OrbMol-v2 proposed. It was relaxed in ωB97X-D3(BJ), in PySCF.", "cross_section": "The binary-encounter-Bethe (BEB) model of Kim and Rudd (Phys. Rev. A 50, 3954), a formula with no fitted constant, on the binding and kinetic energies of Hartree–Fock orbitals from PySCF 2.15.1. Those are in def2-TZVP. The level with the largest share (88%) of the orbital that ωB97X-D3(BJ)'s ion lacks is moved to ωB97M-V's vertical ionisation energy, as is any that lies above that, and the others keep Hartree–Fock's energies, which are often too deep. The rates depend strongly on those levels, so they're rougher than the peak. It's the total over all the ions that a collision gives, but leaves out excitation followed by autoionisation. Orbitals of like energies are listed together. Atoms beyond Ne have that basis uncontracted, and SBKJC core potentials, after Huo and Kim (Chem. Phys. Lett. 319, 576). Ionisation from those cores is left out.", "on_G₀W₀'s_levels": "The same sum, on ωB97X-D3(BJ)'s orbitals in that basis, with their binding energies from PySCF's G₀W₀ (density-fitted, by analytic continuation), and with no level moved. Each estimates a band of the photoelectron spectrum, without spin–orbit coupling, though beyond about 20 eV a real band often breaks up into satellites. Levels that DFT puts deeper than 40 eV only keep DFT's energies, and are marked so. A level's make-up is Löwdin's, in the free atoms' orbitals. Each spin has levels of its own, which only roughly stand for the ion's multiplets.", "dipole_and_polarisability": "ωB97M-V without its VV10 term, in PySCF, with all electrons in x2c-TZVPPall and diffuse functions. The polarisability is the electronic part alone, from the dipole in small static fields."}, "checks_against_measurements": ["On 13 measured peak cross sections of main-group molecules (etchants, CO2 and halides of Si, Ga, Ge and Sn), BEB on Hartree–Fock's levels is off by a mean of 1.54 Å² (20.6%), and it misses the limits that were set beforehand (20% in values, 50% in their differences, and 85% of those with the right sign). Its mean signed error is -9.8%, and its largest is 3.71 Å². Its differences between related molecules are 38% off, and 10 of the 11 that are clearly not zero have the right sign. On those 13, BEB on G₀W₀'s levels is off by 22.7%, and misses the limits too. On 7 more (alcohols, oxides of nitrogen and C2H2), which are too few to judge, the two are off by 12.5% and 20.6%, or 16.1% and 19.5% with a rough value for SiMe4.", "The rates, and the cross sections away from the peak, aren't checked.", "On 240 measured photoelectron bands up to 20 eV, of 50 small closed-shell molecules with no metal (matched in order), G₀W₀ is off by a mean of 0.24 eV (1.6%) and at most 1.0 eV, which passes the limit of 3% that was set beforehand. On 58 measured first bands of closed shells, many with heavy atoms, G₀W₀ is off by a mean of 0.15 eV (1.3%) and at most 0.5 eV, which passes the limit of 3% that was set beforehand. Radicals' aren't checked.", "On 16 measured polarisabilities (of hydrides, halides, three metallocenes and OsO4), ωB97M-V is off by a mean of 0.31 Å³ (3.6%), which passes the limit of 6% that was set beforehand, as do its trends. It had no case like this one, so this counts as unchecked."], "vertical_ionisation_energy_eV": {"ωB97M-V": 10.22, "PBE0-D3(BJ)": 10.32, "r²SCAN-D4": 10.17, "B2GP-PLYP-D3(BJ)": 10.16, "CCSD(T)": 10.11}, "Hartree–Fock_orbitals_[binding_eV,kinetic_eV,electrons]": [[11.9, 38.0, 1, "moved to the ionisation energy"], [12.1, 37.1, 1], [12.6, 34.9, 1], [12.8, 26.0, 3], [13.8, 24.8, 1], [14.8, 22.5, 1], [16.6, 29.5, 1], [17.3, 32.0, 2], [17.9, 33.7, 1], [18.7, 39.6, 1], [24.1, 38.3, 1], [26.1, 36.0, 1], [30.8, 17.6, 2], [35.0, 28.0, 1], [36.7, 37.4, 1], [427.7, 602.4, 2]], "BEB_cross_section_Å²": {"12 eV": 0.102, "15 eV": 0.78, "20 eV": 2.4, "30 eV": 4.86, "50 eV": 7.0, "70 eV": 7.51, "100 eV": 7.36, "200 eV": 5.86, "500 eV": 3.44, "1000 eV": 2.08}, "its_peak": {"eV": 76, "Å²": 7.53}, "BEB_rate_coefficient_for_Maxwellian_electrons_m³_per_s": {"kT = 2 eV": {"value": 1.1e-16, "with_the_methods'_highest_and_lowest_ionisation_energies": [1.1e-16, 1.1e-16]}, "kT = 3 eV": {"value": 1.1e-15, "with_the_methods'_highest_and_lowest_ionisation_energies": [1.1e-15, 1.1e-15]}, "kT = 5 eV": {"value": 8.3e-15, "with_the_methods'_highest_and_lowest_ionisation_energies": [8.2e-15, 8.4e-15]}, "kT = 10 eV": {"value": 4.8e-14, "with_the_methods'_highest_and_lowest_ionisation_energies": [4.8e-14, 4.8e-14]}}, "on_G₀W₀'s_levels": {"G₀W₀_levels_[binding_eV,kinetic_eV,electrons,make-up]": [[10.5, 43.1, 1, "55% Cl 3p, 44% N 2p"], [11.4, 38.8, 1, "59% Cl 3p, 28% N 2p"], [11.8, 37.6, 1, "65% Cl 3p, 25% N 2p"], [12.3, 26.1, 3, "100% Cl 3p"], [13.1, 25.0, 1, "100% Cl 3p"], [14.4, 24.6, 1, "73% Cl 3p, 26% N 2p"], [15.3, 29.9, 1, "58% Cl 3p, 33% N 2p"], [15.6, 31.5, 1, "54% Cl 3p, 37% N 2p"], [15.9, 33.1, 1, "54% N 2p, 45% Cl 3p"], [16.7, 32.7, 1, "58% Cl 3p, 29% N 2p"], [17.0, 33.7, 1, "55% Cl 3p, 32% N 2p"], [21.7, 38.0, 1, "47% Cl 3s, 29% N 2s"], [22.5, 37.7, 1, "52% Cl 3s, 28% N 2s"], [26.6, 18.0, 2, "81% Cl 3s"], [30.2, 30.4, 1, "46% Cl 3s, 38% N 2s"], [31.0, 34.1, 1, "43% N 2s, 40% Cl 3s"], [395.8, 601.7, 2, "100% N 1s", "DFT's"]], "BEB_cross_section_Å²": {"12 eV": 0.106, "15 eV": 0.977, "20 eV": 2.86, "30 eV": 5.57, "50 eV": 7.88, "70 eV": 8.37, "100 eV": 8.14, "200 eV": 6.42, "500 eV": 3.74, "1000 eV": 2.26}, "its_peak": {"eV": 74, "Å²": 8.38}, "BEB_rate_coefficient_for_Maxwellian_electrons_m³_per_s": {"kT = 2 eV": 1.3e-16, "kT = 3 eV": 1.3e-15, "kT = 5 eV": 9.8e-15, "kT = 10 eV": 5.5e-14}, "agreement": "Its first level, at 10.49 eV, is 3% above ωB97M-V's vertical ionisation energy. Its peak is 11% above that on Hartree–Fock's levels, and its rate at kT = 3 eV is 21% above theirs."}, "in_ωB97M-V": {"dipole_moment_D": 0.74, "mean_polarisability_Å³": 6.1}, "atoms_in_ωB97X-D3(BJ)_Å": "N 0.000 0.000 0.000; Cl -0.379 0.527 1.553; Cl 1.412 -0.915 0.016", "run_times": ["ωB97X-D3(BJ) relaxations of a neutral species, with its vibrations, and its single points in four functionals and with spin–orbit coupling, and its ions at that structure, its Hartree–Fock orbitals and its dipole in small fields, in PySCF (3 atoms): 140 s on 4 vCPUs (Intel Xeon).", "ωB97X-D3(BJ) single points of a neutral and its cation, with the neutral's Hartree–Fock orbitals and G0W0 levels, in PySCF (3 atoms): 23 s on 4 vCPUs (AMD EPYC)."]}